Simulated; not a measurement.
{"formula": "Ba2MnNpS5", "space_group": "Cmc2_1", "property": "effective masses", "method": {"name": "r²SCAN+rVV10 without spin–orbit coupling or phonons, as the bare bands' conductivity masses, averaged over each edge's carriers at 300 K", "program": "The DFT code and BoltzTraP2 26.3.1"}, "notes": ["A carrier's mass is the harmonic mean over directions.", "The distance to the next band is the least at one k-point, among the states within 0.1 eV of the edge.", "The masses are averaged over magnetic domains.", "The moments are held in their order, which a real crystal may have lost at 300 K. Another order, even of nearly the same energy, can halve or double a heavy mass.", "In reality an actinide's 5f bands are much changed by spin–orbit coupling and by correlation, which are left out, so the figures for any edge that is made of them are only a rough guide.", "The remaining notes are on the crystal's structure and ground state.", "A partly filled 5f shell has several states in r²SCAN, and a calculation can end in one that is up to 0.1 eV per atom above the lowest, with another gap and another ranking of the magnetic orders.", "The ground state's moments on neptunium are the spins alone, without the orbital moments that spin–orbit coupling brings. The real moments on neptunium, and their order, may be quite different, or they may vanish.", "r²SCAN puts the filled 5f levels of neptunium too high and the empty ones too low, so the real gap may be much wider than r²SCAN's.", "r²SCAN+rVV10 can choose the wrong magnetic order, or give one to a crystal that really has none."], "caution": "Some of these results are doubtful; see the notes after them.", "values": {"electron_mass_mₑ": 11, "electron_masses_by_direction_mₑ": {"along a": 4.9, "along c": 22, "along b": 35}, "electron_density_of_states_mass_mₑ": 11, "effective_density_of_conduction_states_at_300_K_per_cm3": 9e+20, "distance_to_the_next_conduction_band_of_its_spin_eV": 0.0, "hole_mass_mₑ": 5.0, "hole_masses_by_direction_mₑ": {"along c": 2.9, "along b": 4.4, "along a": 40}, "hole_density_of_states_mass_mₑ": 5.2, "effective_density_of_valence_states_at_300_K_per_cm3": 3e+20, "distance_to_the_next_valence_band_of_its_spin_eV": 0.0}, "structure": {"cell": {"a": 4.161, "b": 17.703, "c": 12.775}, "sites": [["Ba", "4a", 0, 0.1093, 0], ["Ba", "4a", 0, 0.1263, 0.3678], ["Mn", "4a", 0, 0.4471, 0.2468], ["Np", "4a", 0, 0.2037, 0.6674], ["S", "4a", 0, 0.0515, 0.6517], ["S", "4a", 0, 0.2901, 0.0288], ["S", "4a", 0, 0.3122, 0.309], ["S", "4a", 0, 0.3512, 0.6812], ["S", "4a", 0, 0.4969, 0.9107]], "relaxed_in": "r²SCAN+rVV10", "starting_structure": "a calculated one from the Alexandria database"}, "ground_state": {"method": "r²SCAN+rVV10", "program": "dft", "energy_above_hull_meV_per_atom": 7, "magnetic_order": "antiferromagnetic"}, "notes_on_the_results": {"notes": ["The gap of these bands, 1.12 eV, is well under HSE06's, 2.20, so their edges may be other states than the real ones, or have other shapes.", "The magnetic cell is twice as large as the crystal's primitive cell. That folds the bands, so the next band can be the same one, brought from another wavevector.", "The remaining notes are on the crystal's structure and ground state.", "In its magnetic order, a distortion shifts atoms by up to 0.01 Å, which is averaged out in the structure that is given."], "on_the_method": {"known_error": "We have no test on magnets or on bands as narrow as its electrons' and holes', whose masses depend strongly on the functional, and whose real carriers often hop as small polarons."}}, "run_times": {"this_property": ["r²SCAN+rVV10 single point with band energies, 8 runs (36 atoms, 72 k-points, spin-polarised): from 15 min to 39 min (both of those: bands at 160 k-points) on 32 vCPUs, summing to 3.8 h.", "BoltzTraP2, band interpolation and Boltzmann transport (36 atoms, 34 bands, 256 irreducible k-points): 6 s on 4 vCPUs (AMD EPYC).", "Together these used 121 vCPU-hours."]}}